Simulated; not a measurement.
{"formula": "Ag2PdBr2Cl2", "space_group": "Cmce", "property": "band gap", "method": {"name": "HSE06, without phonons or spin–orbit coupling, but for the values that name the coupling", "program": "dft", "known_error": "We have no test on such crystals, and in our tests on nine compounds of Pd, Pt or Ir without moments, none an oxide, fluoride or chloride, HSE06 missed the measured gap by 0.3 eV on average, either way."}, "notes": ["HSE06's band edges were sought on its k-mesh, at points where the ground state's bands lie at or near their edges, and where its own levels pointed to a narrower gap. So a place that symmetry doesn't fix is usually taken from those bands, and is only rough.", "Coordinates of k are in the reciprocal axes of the conventional cell."], "values": {"band_gap_eV": 1.98, "gap_type": "indirect", "valence_top_at": "Γ", "conduction_bottom_at": "near k = (0, 0.6, 0)", "least_direct_gap_eV": 2.05, "least_direct_gap_at": "zone-boundary point k = (1, 0, 0)", "band_gap_with_spin_orbit_eV": 1.94}, "structure": {"cell": {"a": 10.129, "b": 8.194, "c": 8.259}, "sites": [["Ag", "8e", 0.25, 0.2302, 0.25], ["Pd", "4a", 0, 0, 0], ["Br", "8d", 0.2422, 0, 0], ["Cl", "8f", 0, 0.193, 0.7951]], "relaxed_in": "r²SCAN+rVV10", "starting_structure": "a calculated one, made by putting other elements into a structure from the Materials Project or the Crystallography Open Database and relaxing it with the learned potential PET-OMat"}, "ground_state": {"method": "r²SCAN+rVV10", "program": "dft", "energy_above_hull_meV_per_atom": 18, "band_gap_eV": 0.88, "magnetic_order": "none"}, "notes_on_the_results": {"notes": ["The gap with spin–orbit coupling is HSE06's, less the 0.04 eV that the coupling takes from the gap in r²SCAN on this structure."]}, "run_times": {"this_property": ["HSE06 single point with band energies (14 atoms, 48 k-points, bands at 8 k-points): 59 s on 16 vCPUs (Intel Xeon).", "r²SCAN single point, 2 runs (14 atoms): 18 s (32 k-points) and 27 s (128 k-points) on 4 vCPUs (Intel Xeon).", "r²SCAN single point with band energies (14 atoms, 60 k-points, bands at 79 k-points): 11 s on 16 vCPUs (AMD EPYC).", "r²SCAN single point with band energies, 2 runs (14 atoms, 60 k-points): 18 s (bands at 17 k-points) and 30 s (bands at 32 k-points) on 4 vCPUs (Intel Xeon).", "r²SCAN+SOC single point with band energies (14 atoms, 48 k-points, with a search for the band edges over many further k-points): 25 s on 16 vCPUs (Intel Xeon).", "Together these used 32 vCPU-minutes.", "Of these, the runs added for a study of the band edges with spin–orbit coupling (methods run: r²SCAN, r²SCAN+SOC) used 16 vCPU-minutes.", "A calculation may also rest on runs that weren't added for it."]}}